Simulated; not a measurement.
{"title": "A matched pair for the selective deposition of Mo: MoOCl₄, with aniline as the inhibitor, on Mo(110) and on SiO₂", "precursor": "MoOCl₄ [tetrachlorooxomolybdenum]", "inhibitor": "aniline", "co-reactant": "H₂ [hydrogen]", "series": ["Selective deposition: each precursor, after aniline, on two surfaces. The first is bare Mo(110), and the second is amorphous SiO₂ with 4.1 OH per nm²", "Selective deposition: MoOCl₄ [tetrachlorooxomolybdenum], after each inhibitor, on two surfaces. The first is bare Mo(110), and the second is amorphous SiO₂ with 4.1 OH per nm²"], "method": "Plane-wave PAW DFT, on periodic slabs. Learned potentials quenched any glass and proposed the poses and paths, and r²SCAN+rVV10 refined the lowest, so it gives the structures, bond lengths and charges. The other functionals' energies are single points on those structures, with hybrids only where the slab has a gap. A lower pose or path may exist, and only a few sorts of first reaction were searched. On a layer those were up to three sorts at what is left of the surface, and one attack on the inhibitor.", "known_errors": "Such calculations failed our test of whether they predict a measured selectivity. A kinetic rule, which we fixed beforehand, turned their energies into a call of growth on one surface, on the other, or with no selectivity. It was right for 22 of 50 published cases (44%), where always saying “no selectivity” is right for 25. Of the 25 selective cases it got 6 and had 3 backwards, and it called 9 of the other 25 selective. Where all the functionals agreed it was right for 19 of 38. On 24 further cases it got 11, as does that same guess. This tests the slabs, the energies and that rule together, and says nothing of any one energy's accuracy. The simpler comparisons of rates that are given here weren't tested themselves, and neither they nor the methods' agreement should be read as a forecast of whether or where a film grows. Each surface is one small, ideal patch, which is taken to stay as it is. A rate is that of the most reactive site that was found, however scarce, so a face with few such sites can seem as reactive as one with many. Steps, grain boundaries, dirt, later reactions, the precursor's decomposition in the gas and the growth of nuclei are left out, so a ratio of first steps' rates isn't a film's selectivity. This method's transition states missed our check against measurements: r²SCAN+rVV10 put 18 of 19, mostly of small molecules on silicon and metals, lower against the gas than experiments do, and was off by 0.38 eV on average (76% of their mean size, or 3.7 decades in a rate at 250 °C), and rev-vdW-DF2 by 0.30 eV (59%). A second check judged r²SCAN+rVV10's mean errors by pass marks that we fixed beforehand. Its measurements are mostly of small molecules, and its desorptions mostly of weakly bound ones, near 200 K. The 55 free-energy barriers to desorption from metals were 22% off, mostly too high, which passes, but is no better than guessing one value for all (rev-vdW-DF2 was 30% off, mostly too low, and misses). Without Au and Ag r²SCAN+rVV10's error is 32%, which would miss. The 31 on bare oxides and graphite were 18% off, which passes (rev-vdW-DF2 was 29% off, and misses). The 20 prefactors of desorption were 1.5 decades off, mostly too high, which only just passes, but is no better than guessing one value for all. The 16 free-energy barriers to a first reaction on metals were 26% off, mostly too low, which misses (rev-vdW-DF2 was 26% off, mostly too low, and misses). The 14 free-energy barriers to a layer's decomposition on metals were 51% off, mostly too high, which misses, and is no better than guessing one value for all (rev-vdW-DF2 was 50% off, and misses). The worst was four times too high, in a perfect layer that left its fragments no free site, and 3 more layers gave no value. The 10 chances that a precursor reacts at a collision were 4.2 decades off, too high in 8, which misses, and is no better than guessing one value for all (rev-vdW-DF2 was 4.0 decades off, too high in 8, and misses). About half of those references are our estimates from the dose that saturates a face, whereas the calculation is for its best site. The 12 chances that H₂ or CH₄ reacts at a collision with a metal were 1.6 decades off, too high in 12, which passes (rev-vdW-DF2 was 1.0 decades off, too high in 10, and passes). The 43 full layers' densities were 27% off, which misses. On metals the outcome was right for 42 of 43 molecules that react on heating, and 18 of 27 that leave whole, which misses. Another 5 of its slowest cases hadn't ended. No rate was checked for a precursor of Mo, Ru or Hf, on a native oxide, or for any precursor on a layer. The SiO₂ slab isn't in its lowest form. The values here count from the slab as it was prepared, unless they say otherwise.", "definitions": "Energies are electronic ones, in eV, with no zero-point term. A binding energy, a top and a reaction energy count from the surface and the molecule apart, and are negative where they lie lower. A reaction's top is its highest saddle, or what stands in for one, and its products may lie higher still. Its barrier is that top above the whole molecule's bound state, as it's given. No barrier was searched between that state and the gas or a path's start, so the desorption barrier is taken as the binding's size. A reaction's values are those of the site where its path was followed, and its product may lie lower at another. A table of the fastest reaction's rates takes each method's own fastest at each temperature. But on a layer each reaction's way in from the gas was followed too, and gives the top where it's the harder step. A layer's loss counts from the intact layer, with any co-reactant apart. It's that of one of the better-held molecules, so a weaker one may go sooner, and the last ones later. A method that has no value for it is given r²SCAN+rVV10's in the fates. Those and the uptakes are a freshly dosed layer's, before any co-reactant. A star marks what is bound to the surface, and ·H a molecule or ligand that has taken up a hydrogen.", "rates": {"about": "Rates are by transition-state theory, from each named method's energies on r²SCAN+rVV10's structures, with a value for each temperature. The spread is the range of the methods' logarithms. rev-vdW-DF2 and optB88-vdW are close kin, so their agreement shows little. Gases are ideal, with their translation, rigid rotation, symmetry number and spin. Calculated vibrations are r²SCAN+rVV10's harmonic ones, of the whole molecule and of the surface's light atoms that it engages. A small imaginary one counts as real, and any under 50 cm⁻¹ is raised to that. Vibrations from the clean face are r²SCAN+rVV10's harmonic ones for the same sort of state without the inhibitor, so they leave out any entropy that crowding takes. Estimated vibrations come from a rule of ours, which turns a gas's rigid motions into soft vibrations and is fitted to calculated ones, so their prefactors are only typical ones. On 919 calculated states, most of them outside that fit, it misses the free energy's thermal part by 12% on average (about 13-fold in a rate at 280 °C), and by far more with bulky ligands, so it's shifted to match a like calculated state where there is one. Every site is taken to cover 0.2 nm², to match the calculated one, to ignore its neighbours and to trap each molecule that strikes it while it's empty. Desorption follows from that by detailed balance. “At once” marks a constant over kT/h, about 10¹³ s⁻¹, where this theory fails and no spread is given. A reaction's rate is how fast an unreacted site is converted for good, if that were its only reaction. A product can fall back until its by-product leaves, or until a further step uses it up, which is assumed to take a second. Only the time that a site spends unreacted is counted, so a rate can exceed that step's. A reaction with no barrier, whose product lies below the bound molecule, is taken straight from the gas, with no wait as that molecule, so its rate is an upper limit. A layer's group that leaves as a molecule counts as lost only once it's in the gas. An H atom that splits off an arriving molecule on a metal is assumed not to return. The rate includes the wait for a molecule, so it can't exceed the collisions, and methods that all reach that limit may still differ on the barrier. Tunnelling, other conformers and a weakly bound molecule's free gliding are left out, so the spread isn't the whole error. These are single steps on an ideal face, and not rates of growth.", "celsius": [250, 400, 550], "pressures_Pa": {"precursor": 10, "inhibitor": 100, "co-reactant": 100}}, "surfaces": {"Mo(110)": {"is": "bare Mo(110)", "work_function_eV": {"r²SCAN+rVV10": 4.74}}, "SiO₂": {"is": "amorphous SiO₂ with 4.1 OH per nm²", "note": "This is one patch of 1.5 nm² of one glass, whose sites differ from each other and from other patches'. It has strained small rings, and hollows about 5 Å deep.", "slab's_band_edges_from_the_vacuum_eV": {"r²SCAN+rVV10": {"highest_filled": -8.15, "lowest_empty": -1.93}, "HSE06-D3(BJ)": {"highest_filled": -9.09, "lowest_empty": -1.75}}}}, "precursor_on_the_clean_surfaces": {"Mo(110)": {"doubts": ["Some of these results are doubtful; see the notes after them."], "whole_molecule": "No adsorbed state in which it stays whole is given.", "fastest_reaction_by_r²SCAN+rVV10_at_400_C": {"equation": "MoOCl₄ → MoOCl₃* + Cl*", "doubts": ["Some of these results are doubtful; see the notes after them."], "sort": "scission of its Mo–Cl bond", "bader_charge_of_the_gas's_atoms_at_its_end_e": -2.13, "reaction_energy_eV": {"r²SCAN+rVV10": -7.1, "rev-vdW-DF2": -6.48, "optB88-vdW": -6.42, "spread": "0.68 eV (10%)"}, "vibrations": "calculated", "notes_on_the_results": {"doubts": ["No barrier was found on the path to its product, so its rate is an upper limit."]}}, "other_reactions": [{"equation": "MoOCl₄ → MoCl₄* + O*", "doubts": ["Some of these results are doubtful; see the notes after them."], "r²SCAN+rVV10": {"reaction_energy_eV": -8.04}, "notes_on_the_results": {"doubts": ["Its saddle is DFT's version of a proposed path's top, and wasn't joined to the reactants and the product, so a higher one may lie on the way.", "Its reaction energy is that of a lower form of the product, to which no way was calculated."]}}], "notes_on_the_results": {"doubts": ["No bound state of the whole molecule was found.", "The search for poses also met a reacted state (MoOCl₄ → MoOCl* + Cl* + Cl* + Cl*) at about -8.4 eV in r²SCAN+rVV10, below the bound molecule and every product on the surface that is given. No path to it is given, so the molecule may be held more firmly than these values and rates suggest."]}}, "SiO₂": {"cell": "1.45 nm², 101 atoms before the gas, 1×1 k-points and 540 eV", "whole_molecule": {"held_by": "1 bond between its Mo and the face's O and 1 hydrogen bond between its Cl and the face's H", "shortest_distances_Å": {"its Mo to the face's O": 2.42, "its Cl to the face's H": 2.36}, "its_most_stretched_bond": "Mo–Cl, by 4%", "bader_charge_of_the_bound_molecule_e": -0.02, "binding_energy_eV": {"r²SCAN+rVV10": -0.96, "rev-vdW-DF2": -0.78, "optB88-vdW": -0.95, "HSE06-D3(BJ)": -0.97, "ωB97M-V": -0.99, "spread": "0.21 eV (22%)"}, "vibrations": "calculated", "desorption": {"log10_prefactor_per_second_at_400_C": 17.2, "log10_rate_constant_per_second": {"r²SCAN+rVV10": [9.2, 11.0, 12.1], "rev-vdW-DF2": [10.9, 12.3, 13.2], "optB88-vdW": [9.3, 11.0, 12.1], "HSE06-D3(BJ)": [9.0, 10.9, 12.0], "ωB97M-V": [8.9, 10.7, 11.9], "spread": [2.0, 1.6, 1.3]}}}, "fastest_reaction_by_r²SCAN+rVV10_at_400_C": {"equation": "O–H* + MoOCl₄ → O–MoOCl₃* + HCl", "doubts": ["Some of these results are doubtful; see the notes after them."], "sort": "exchange of its Cl with the face's O–H", "lengths_at_its_top_Å": {"O–Mo, forming": 3.18}, "reaction_energy_with_the_by_product_in_the_gas_eV": {"r²SCAN+rVV10": 0.03, "rev-vdW-DF2": 0.08, "optB88-vdW": -0.03, "HSE06-D3(BJ)": -0.04, "ωB97M-V": -0.06, "spread": "0.14 eV"}, "the_same_with_the_product_settled_to_a_lower_form_which_the_rates_do_not_use_eV": {"r²SCAN+rVV10": -0.5, "rev-vdW-DF2": -0.35, "optB88-vdW": -0.5, "HSE06-D3(BJ)": -0.54, "ωB97M-V": -0.63, "spread": "0.28 eV (56%)"}, "desorption_barrier_of_the_by_product_eV": {"r²SCAN+rVV10": 0.5, "rev-vdW-DF2": 0.4, "optB88-vdW": 0.44, "HSE06-D3(BJ)": 0.42, "ωB97M-V": 0.36, "spread": "0.14 eV (28%)"}, "vibrations": "calculated", "log10_prefactor_per_second_at_400_C": 13.0, "notes_on_the_results": {"doubts": ["Its top is that of an earlier step, on the one way that DFT traced back from its path's start, and another way might be lower."]}}, "other_reactions": [{"equation": "O–H* + MoOCl₄ → O–MoCl₄(OH)*", "doubts": ["Some of these results are doubtful; see the notes after them."], "r²SCAN+rVV10": {"reaction_energy_eV": -0.13}, "notes_on_the_results": {"doubts": ["At 400 °C its product mostly falls back.", "Its product is only a shoulder just past the saddle, and no settled form of it was found."]}}]}}, "inhibitor_on_the_clean_surfaces": {"Mo(110)": {"whole_molecule": {"held_by": "10 bonds between its C and the face's Mo and 1 bond between its N and the face's Mo", "shortest_distances_Å": {"its C to the face's Mo": 2.2, "its N to the face's Mo": 2.3}, "its_most_stretched_bond": "C–C, by 5%", "bader_charge_of_the_bound_molecule_e": -0.97, "binding_energy_eV": {"r²SCAN+rVV10": -3.47, "rev-vdW-DF2": -3.16, "optB88-vdW": -2.94, "spread": "0.53 eV (15%)"}, "vibrations": "calculated", "desorption": {"log10_prefactor_per_second_at_400_C": 18.8, "log10_rate_constant_per_second": {"r²SCAN+rVV10": [-14.3, -6.9, -2.2], "rev-vdW-DF2": [-11.3, -4.6, -0.3], "optB88-vdW": [-9.2, -2.9, 1.0], "spread": [5.1, 4.0, 3.2]}}}, "fastest_reaction_by_r²SCAN+rVV10_at_400_C": {"equation": "aniline → NHPh* + H*, by N–H scission", "doubts": ["Some of these results are doubtful; see the notes after them."], "sort": "scission of its N–H bond", "lengths_at_its_top_Å": {"N–H, parting": 1.4}, "bader_charge_of_the_gas's_atoms_at_its_end_e": -1.69, "reaction_energy_eV": {"r²SCAN+rVV10": -3.72, "rev-vdW-DF2": -3.34, "optB88-vdW": -3.16, "spread": "0.56 eV (15%)"}, "vibrations": "calculated", "log10_prefactor_per_second_at_400_C": 13.5, "notes_on_the_results": {"doubts": ["By r²SCAN+rVV10 at 400 °C its H could return within a second, so its rate holds only if that H is carried off.", "Its reaction energy is that of a lower form of the product, to which no way was calculated."]}}, "other_reactions": [{"equation": "aniline → C₆H₆N* + H*, by C–H scission", "r²SCAN+rVV10": {"reaction_energy_eV": -3.48}}]}, "SiO₂": {"cell": "1.45 nm², 101 atoms before the gas, 1×1 k-points and 540 eV", "whole_molecule": {"held_by": "1 hydrogen bond between its N and the face's H", "shortest_distances_Å": {"its N to the face's H": 1.73}, "bader_charge_of_the_bound_molecule_e": 0.11, "binding_energy_eV": {"r²SCAN+rVV10": -1.13, "rev-vdW-DF2": -1.03, "optB88-vdW": -1.3, "HSE06-D3(BJ)": -1.16, "ωB97M-V": -1.17, "spread": "0.27 eV (24%)"}, "vibrations": "calculated", "desorption": {"log10_prefactor_per_second_at_400_C": 17.1, "log10_rate_constant_per_second": {"r²SCAN+rVV10": [7.5, 9.6, 11.0], "rev-vdW-DF2": [8.5, 10.4, 11.6], "optB88-vdW": [5.8, 8.4, 9.9], "HSE06-D3(BJ)": [7.2, 9.4, 10.8], "ωB97M-V": [7.1, 9.4, 10.8], "spread": [2.7, 2.0, 1.7]}}}, "fastest_reaction_by_r²SCAN+rVV10_at_400_C": {"equation": "OH* + aniline → NHPh* + H₂O", "doubts": ["Some of these results are doubtful; see the notes after them."], "sort": "condensation of its N–H with the face's O–H group", "lengths_at_its_top_Å": {"N–H, parting": 1.34, "O–H, parting": 1.34, "Si–N, forming": 1.85, "H–O, forming": 1.18}, "desorption_barrier_of_the_by_product_eV": {"r²SCAN+rVV10": 0.5, "rev-vdW-DF2": 0.38, "optB88-vdW": 0.46, "HSE06-D3(BJ)": 0.39, "ωB97M-V": 0.47, "spread": "0.12 eV (24%)"}, "vibrations": "calculated", "log10_prefactor_per_second_at_400_C": 11.8, "notes_on_the_results": {"doubts": ["An approximate top stands in for its transition state, so its rate is rough.", "Its top is a saddle that a separate search of ours found, and wasn't converged again here."]}}, "other_reactions": [{"equation": "aniline → NHPh* + H*, by N–H scission, opening one of the face's Si–O bonds", "r²SCAN+rVV10": {"reaction_energy_eV": -0.46}, "notes_on_the_results": {"doubts": ["At 400 °C its product mostly falls back."]}}]}}, "inhibitor_layers": {"Mo(110)": {"form": "a layer of C₆H₆N from aniline, held by N–Mo and C–Mo bonds (aniline → C₆H₆N* + ½ H₂)", "molecules_in_the_cell": 4, "molecules_per_nm2": 2.6, "height_Å": 2.8, "bonds_to_the_face": {"N–Mo": {"for_each_molecule": 2.2, "mean_Å": 2.29}, "C–Mo": {"for_each_molecule": 9.5, "mean_Å": 2.43}}, "share_of_the_face_hidden_from_above": 0.93, "widest_opening_from_above_Å": 1.1, "widest_opening_with_one_missing_Å": 4.7, "energy_of_adding_the_first_eV": {"r²SCAN+rVV10": -3.3, "rev-vdW-DF2": -3.06, "optB88-vdW": -2.84, "spread": "0.46 eV (14%)"}, "loss_by_H₂": {"equation": "C₆H₆N* + H₂ → aniline + H*", "doubts": ["Some of these results are doubtful; see the notes after them."], "note": "In r²SCAN+rVV10 its top is crossed far faster than this, and the rate is set by the escape of what leaves.", "reaction_energy_with_the_by_product_adsorbed_eV": {"r²SCAN+rVV10": -0.27, "rev-vdW-DF2": -0.11, "optB88-vdW": -0.04, "spread": "0.23 eV (85%)"}, "reaction_energy_with_the_by_product_in_the_gas_eV": {"r²SCAN+rVV10": 2.42, "rev-vdW-DF2": 2.2, "optB88-vdW": 2.02, "spread": "0.40 eV (17%)"}, "the_same_with_the_product_settled_to_a_lower_form_which_the_rates_do_not_use_eV": {"r²SCAN+rVV10": 2.03, "rev-vdW-DF2": 1.83, "optB88-vdW": 1.66, "spread": "0.37 eV (18%)"}, "vibrations": "calculated", "notes_on_the_results": {"doubts": ["A stretch of its way has no located saddle, and a higher one may lie there.", "One of its bonds parts where no saddle was located, so its saddle is that of another stage.", "The layer is crowded, in that its weakest molecule gains 0.5 eV less than a lone one in r²SCAN+rVV10. Any one molecule's loss can relieve that, so a fast loss may only thin the layer."]}}}, "SiO₂": {"form": "a layer of C₆H₆N from aniline, held by N–Si bonds, in place of some of the face's OH (aniline + OH* → C₆H₆N* + H₂O)", "molecules_in_the_cell": 5, "molecules_per_nm2": 3.4, "height_Å": 3.9, "bonds_to_the_face": {"N–Si": {"mean_Å": 1.7}}, "hydrogen_bonds": {"the face's O–H to its N": {"for_each_molecule": 0.2, "mean_Å": 1.78}, "its N–H to the face's O": {"for_each_molecule": 0.2, "mean_Å": 2.17}}, "share_of_the_face_hidden_from_above": 0.81, "widest_opening_from_above_Å": 3.2, "widest_opening_with_one_missing_Å": 4.3, "energy_of_adding_the_first_eV": {"r²SCAN+rVV10": 0.11, "rev-vdW-DF2": 0.12, "optB88-vdW": -0.07, "HSE06-D3(BJ)": -0.05, "ωB97M-V": 0.0, "spread": "0.19 eV (173%)"}, "notes_on_the_results": {"doubts": ["By r²SCAN+rVV10 this form wouldn't be taken up in 100 s at 100 Pa and then stay for a second, between 100 and 300 °C, so the layer may not form.", "At 200 °C, with the inhibitor at 100 Pa and what it gives off at 0.1 Pa, this layer's free energy is about 0.4 eV a cell above that of a layer of 1 molecule, by r²SCAN+rVV10 and a lone molecule's thermal terms. So it would fill only with more of the inhibitor, or less of that gas."]}}}, "precursor_on_a_full_layer": {"Mo(110)": {"doubts": ["Some of these results are doubtful; see the notes after them."], "whole_molecule": {"held_by": "the charge that it has traded with the surface, with hydrogen bonding of its Cl to an inhibitor's H", "shortest_distances_Å": {"its Cl to an inhibitor's H": 2.27}, "height_of_its_Mo_above_the_undisturbed_layer's_highest_heavy_atom_Å": 3.4, "bader_charge_of_the_bound_molecule_e": -0.87, "binding_energy_eV": {"r²SCAN+rVV10": -2.67, "rev-vdW-DF2": -2.23, "optB88-vdW": -2.47, "spread": "0.44 eV (16%)"}, "vibrations": "estimated", "desorption": {"log10_prefactor_per_second_at_400_C": 16.6, "log10_rate_constant_per_second": {"r²SCAN+rVV10": [-7.7, -2.3, 1.1], "rev-vdW-DF2": [-3.5, 1.0, 3.8], "optB88-vdW": [-5.9, -0.8, 2.3], "spread": [4.2, 3.3, 2.7]}}}, "note_on_the_rates": "They take the molecule to wait as the bound ion, whose coverage isn't known. An empty site's rate, which is an upper limit, has a log10 of 4.0 at 400 °C in r²SCAN+rVV10.", "other_reactions": [{"equation": "[C₆H₆N]* + MoOCl₄ → Cl* + [C₆H₆N]MoOCl₃*, where the inhibitor's group is in square brackets", "doubts": ["Some of these results are doubtful; see the notes after them."], "notes_on_the_results": {"doubts": ["No barrier was found.", "At 400 °C its product mostly falls back.", "That nothing hinders its way from the gas is the learned potential's finding alone."]}}], "notes_on_the_results": {"doubts": ["The bound precursor is partly or wholly an ion, with no bond to the face or the layer. Such ions repel, so this binding holds only for about one to a cell, and doesn't show that they would fill the sites. No hybrid checked that transfer of charge, which semilocal functionals tend to overstate."]}}, "SiO₂": "It wasn't calculated, since this layer isn't shown to stay at any of these temperatures, by any of the methods."}, "precursor_on_a_layer_with_one_molecule_missing": {"Mo(110)": {"not_searched": ["No further reaction was searched, since in the learned potential the precursor reacts freely with the face itself."], "whole_molecule": {"held_by": "bonding of its Mo to the face's Mo, bonding of its O to the face's Mo, bonding of its Cl to the face's Mo and hydrogen bonding of its Cl to an inhibitor's H", "shortest_distances_Å": {"its O to the face's Mo": 2.06, "its Mo to the face's Mo": 2.64}, "height_of_its_Mo_above_the_undisturbed_layer's_highest_heavy_atom_Å": -0.1, "bader_charge_of_the_bound_molecule_e": -2.32, "binding_energy_eV": {"r²SCAN+rVV10": -6.16, "rev-vdW-DF2": -5.55, "optB88-vdW": -5.56, "spread": "0.61 eV (10%)"}, "vibrations": "estimated", "desorption": {"log10_prefactor_per_second_at_400_C": 17.6, "log10_rate_constant_per_second": {"r²SCAN+rVV10": [-40.6, -27.6, -19.4], "rev-vdW-DF2": [-34.7, -23.0, -15.6], "optB88-vdW": [-34.8, -23.1, -15.7], "spread": [5.9, 4.6, 3.8]}}}, "fastest_reaction_by_r²SCAN+rVV10_at_400_C": {"equation": "MoOCl₄ → its products* (Mo–O parted)", "doubts": ["Some of these results are doubtful; see the notes after them."], "sort": "the reaction of a pose as DFT relaxed it", "reaction_energy_eV": {"r²SCAN+rVV10": -6.78, "rev-vdW-DF2": -5.94, "optB88-vdW": -5.97, "spread": "0.84 eV (12%)"}, "vibrations": "estimated", "notes_on_the_results": {"doubts": ["No barrier was found on the path to its product, so its rate is an upper limit.", "That nothing hinders its way from the gas is the learned potential's finding alone."]}}, "other_reactions": [{"equation": "MoOCl₄ → MoOCl₃* + Cl*", "r²SCAN+rVV10": {"reaction_energy_eV": -6.47}, "notes_on_the_results": {"doubts": ["At 400 °C its product mostly falls back."]}}]}, "SiO₂": "It wasn't calculated, since this layer isn't shown to stay at any of these temperatures, by any of the methods."}, "comparison": {"about": "These are calculated steps on ideal slabs, and no forecast of whether or where a film grows, even where the methods agree. A rule that we built on such steps called 22 of 50 published cases of selective deposition rightly (44%), where always saying “no selectivity” gets 25. What follows comes from the same states as the rates above. The precursor's uptake is how often an empty site gains it for at least a second. Where the bound molecule stays that long, every collision is assumed to count, less any that a calculated saddle before that state turns back. Otherwise it's the collisions times the chance of its likeliest reaction that leaves its central atom there. It has a range where a product can fall back or carry that atom off, or where the whole molecule, if it ignored its neighbours, would fill most sites but leaves within a second, as the further step that uses that state up takes a second or no time. Where r²SCAN+rVV10 has a by-product leave within that second, its calculated exit is the further step, and gives no range. By our own criterion the inhibitor stays where a lone molecule takes the layer's form within 100 s at 100 Pa, and then can't return to the gas within a second. A form that loses an H to a metal, or an acidic one to a bare metallic nitride's N or a metal's adsorbed O (whose hop to the metal is assumed), stays instead unless it's over 0.2 eV uphill in free energy, with that H adsorbed or gone as H₂ at 0.1 Pa, and always where we lack the H's energy. The layer is then taken to be complete, unless heat removes one of its molecules, or takes one over the top of a scission on a metal (other than a β hydrogen's), within a second, which may only thin it, and the precursor then has no rate. Nor has it where a form that wouldn't last crosses such a top, or loses one of two fragments other than H, sooner than it returns to the gas. Otherwise, where no form stays the surface is taken to be clean, though a few molecules may still break there, and where only another form does, whose layer wasn't calculated, the precursor has no rate. A layer is full by our own cut-off on what a further molecule gains, and a missing molecule's site is as it was before the inhibitor came. Further bonds, cross-links and reactions of a molecule's leftover ligands are left out, and only a few sorts of loss were searched. A form that has given off a by-product is assumed not to return, though on a hydroxylated oxide it might, by taking a neighbouring OH's proton.", "the_inhibitor's_fate": {"Mo(110)": {"note": "These leave out its decomposition, which has no calculated rate.", "r²SCAN+rVV10": ["stays unless it decomposes", "stays unless it decomposes", "stays unless it decomposes"], "rev-vdW-DF2": ["stays unless it decomposes", "stays unless it decomposes", "stays unless it decomposes"], "optB88-vdW": ["stays unless it decomposes", "stays unless it decomposes", "stays unless it decomposes"]}, "SiO₂": {"r²SCAN+rVV10": ["reacts too slowly to stay", "reacts too slowly to stay", "reacts too slowly to stay"], "rev-vdW-DF2": ["reacts too slowly to stay", "reacts too slowly to stay", "reacts too slowly to stay"], "optB88-vdW": ["reacts too slowly to stay", "reacts too slowly to stay", "reacts too slowly to stay"], "HSE06-D3(BJ)": ["reacts too slowly to stay", "reacts too slowly to stay", "reacts too slowly to stay"], "ωB97M-V": ["reacts too slowly to stay", "reacts too slowly to stay", "reacts too slowly to stay"]}}, "log10_of_the_precursor's_uptake_on_Mo(110)_over_that_on_SiO₂": {"without the inhibitor": {"r²SCAN+rVV10": [2.7, 3.1, 3.3], "rev-vdW-DF2": [3.6, 3.8, 3.8], "optB88-vdW": [2.4, 2.8, 3.0], "spread": [1.2, 1.0, 0.8]}}, "at_400_C": {"the inhibitor": "By r²SCAN+rVV10, on Mo(110) the inhibitor stays unless it decomposes, and on SiO₂ it reacts too slowly to stay. On Mo(110) no rate is given for the layer's loss by heat. On SiO₂ the inhibitor would react in about 10^3.9 s, so a longer dose or a slightly lower barrier would leave some of it. On SiO₂ the inhibitor's own barrier is rough, as its top is no saddle. The film's own surface is like Mo(110), so in this model further doses of the inhibitor would fare on the film as they do there.", "without the inhibitor": "By r²SCAN+rVV10, on Mo(110) the precursor is taken up by reacting (MoOCl₄ → MoOCl₃* + Cl*), at about 10^4 s⁻¹. On Mo(110) DFT didn't search for a barrier on the way to that path's start, so the rate may be too high. On SiO₂ the precursor is taken up by reacting (O–H* + MoOCl₄ → O–MoOCl₃* + HCl), at about 10^1 s⁻¹. On SiO₂ that reaction may have an easier way than the one that is given, so the rate may be too low. Its calculated uptake is at least tenfold faster on Mo(110) by all 3 methods. It's over 1 s⁻¹ on both by all 3 methods."}}, "run_times": {"about": "Measured hours of all the calculations that this pair draws on, most of which other records share. A card is a GPU.", "programs": ["dft", "dft", "PET-MAD-S 1.6.0", "simple-dftd3 1.7"], "r²SCAN+rVV10": {"core_hours": 1210.47, "card_hours": 0.97}, "rev-vdW-DF2": {"core_hours": 144.42}, "optB88-vdW": {"core_hours": 115.0}, "HSE06-D3(BJ)": {"core_hours": 3.73, "card_hours": 0.12}, "ωB97M-V": {"core_hours": 10.46, "card_hours": 0.24}, "searches, and other runs": {"core_hours": 368.16, "card_hours": 0.24}}}